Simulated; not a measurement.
{"formula": "ScZn2Ga", "space_group": "P4/mmm", "property": "optical response and colour of a metal", "method": {"name": "r²SCAN", "program": "dft", "known_error": "In our tests on 21 metals, its reflectance near 633 nm missed the measured one by 4 percentage points in the median, but by 19 to 28 in copper, TiN and AuAl₂, and in an earlier test by 38 in VN."}, "notes": ["The spectrum is that of independent particles, without local fields or spin–orbit coupling. The free electrons' damping isn't calculated, but taken as 0.1 eV. The transitions between bands are smeared by 0.1 eV, and their lifetimes, which would smooth peaks and dips, are left out.", "A reflectance is a flat surface's at normal incidence, and the colour is that of its mirror reflection in daylight. They and ε are means over polarisations. The film is free-standing and has that mean ε, and the sunlight is AM1.5G. The sphere is far smaller than the wavelength, and a value for a range is a mean over photon energy. The dip is the lowest clear local minimum from 390 to 750 nm, and its place is only rough.", "The lowest plasmon is taken as the first energy at which ε₁ rises through zero with an ε₂ under 2, or under 5 if that zero is sharp. The strongest peak of energy loss can lie far higher. Over 8 eV ε₁ often grazes zero, so the plasmon can be many eV wide, and another zero could have counted. Its energy hasn't been tested against measurement."], "values": {"unscreened_plasma_energy_of_free_electrons_eV": 6.34, "least_unscreened_plasma_energy_over_polarisations_eV": 6.27, "polarisation_of_plasmon_and_onset": "none, as they are those of the mean ε", "lowest_plasmon_eV": 13.87, "interband_onset_eV": null, "reflectance_percent": {"450 nm": 60, "550 nm": 55, "633 nm": 52, "650 nm": 51}, "permittivity_at_633_nm": {"ε1": 2.3, "ε2": 18}, "dip_in_reflectance": {"wavelength_nm": 660, "reflectance_percent": 50}, "interband_ε2": {"0.5 eV": 33, "0.75 eV": 23, "1 eV": 22, "1.25 eV": 21, "1.5 eV": 17, "2 eV": 19, "3 eV": 13, "5 eV": 10}, "colour_CIELAB": {"L*": 79, "a*": 0, "b*": -4, "C*": 4}, "sunlight_absorbed_by_an_opaque_piece_percent": 37, "daylight_through_a_10_nm_film_percent": 22, "width_of_hyperbolic_range_eV": 0.0, "absorption_of_a_small_sphere_in_water_um2_per_um3": {"400 to 700 nm": 15, "700 to 1350 nm": 6.4}, "mean_interband_ε2_from_800_to_2500_nm": 22}, "structure": {"cell": {"a": 4.001, "c": 4.106}, "sites": [["Sc", "1a", 0, 0, 0], ["Zn", "2e", 0, 0.5, 0.5], ["Ga", "1c", 0.5, 0.5, 0]], "relaxed_in": "r²SCAN", "starting_structure": "a calculated one from the Alexandria database"}, "ground_state": {"method": "r²SCAN", "program": "dft", "energy_above_hull_meV_per_atom": 73, "magnetic_order": "none"}, "notes_on_the_results": {"notes": ["The free electrons' plasma energy is 6.34 eV (6.3 across c and 6.5 along c). The mean ε₁ first rises through zero at 1.83 eV, but with an ε₂ of 15 that is too damped to count as a plasmon. The lowest zero that is sharp, or has little loss, is the plasmon at 13.87 eV.", "Up to 8 eV, the mean ε₂ of the transitions between bands has a local peak of 20 at 2.4 eV. It is already over 1 at 0.3 eV, the lowest energy that is looked at, so no onset is given. A clear window, in which it stays under 1 just above the plasmon, is looked for only where the plasmon lies under 5 eV.", "At 633 nm, by axis, ε is −1.1 + 17i across c and 9.1 + 21i along c. Depending on the polarisation, it reflects 53% across c and 50% along c, a contrast of 3 points.", "The absorption of a small sphere of it in water has no strong, clear peak between 0.5 and 5 eV, but rises to 53 μm² per μm³ by 5 eV. The sphere's plasmon needs ε₁ near −3.5 and a small ε₂.", "From 1.67 eV to 2.42 eV, ε₁ is negative for one polarisation and positive for another, and that is the widest of several such stretches. But to count as hyperbolic it has to be larger in size than ε₂ in both, and no such range is 0.05 eV wide. Within that stretch it comes nearest at 1.78 eV, where ε is −4.5 + 16i across c and 4.1 + 14i along c."]}, "run_times": {"this_property": ["r²SCAN single point with independent-particle optics (4 atoms, 896 k-points, 448-point k-mesh for the optics, 52 bands, k·p interpolation between the k-points): 38 s on 4 vCPUs (AMD EPYC)."]}}